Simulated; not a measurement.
{"formula": "Mg3Au4In7", "space_group": "C2/m", "property": "relaxed structure and formation energy", "method": {"name": "r²SCAN", "program": "dft", "known_error": "On alloys and other crystals with few anions or none in our tests, it missed measured formation enthalpies by 0.05 eV per atom and volumes by 1.5% on average. Its competing phases and elements may have used any of our builds. Put on one zero, their energies agreed within 0.13 meV per atom in nine of ten, but about one magnetic run in fifty ended in another state."}, "notes": ["The values with spin–orbit coupling rest on a further run, with no atom moved. All the others leave it out.", "The hull is built from a list of measured and predicted phases of these elements, in the same method. Most of those were relaxed by a learned potential and then loosely by DFT, which in a few left the potential's cell as it was.", "In our tests the cohesive energies of 22 transition metals missed by 0.4 eV per atom on average, and a compound carries its elements' errors in proportion.", "The states at the Fermi level are averaged over about 0.1 eV.", "A label such as Mg1 counts that element's sites, in the structure's order.", "The formation energy is relative to hcp Mg, fcc Au and tetragonal In.", "Our list of phases has no other structure of this formula, so none was compared."], "caution": "Some of these results are doubtful; see the notes after them.", "structure": {"cell": {"a": 18.394, "b": 3.297, "c": 11.507, "beta": 116.86}, "sites": [["Mg", "2a", 0, 0, 0], ["Mg", "4i", 0.2642, 0, 0.2946], ["Au", "4i", 0.1608, 0, 0.8126], ["Au", "4i", 0.3893, 0, 0.7959], ["In", "2c", 0, 0, 0.5], ["In", "4i", 0.1587, 0, 0.4426], ["In", "4i", 0.3286, 0, 0.9753], ["In", "4i", 0.5197, 0, 0.74]], "relaxed_in": "r²SCAN", "before_relaxation": {"source": "a guess, made by putting other elements into a known structure and scaling its cell", "space_group": "C2/m", "cell": {"a": 16.728, "b": 4.394, "c": 10.381, "beta": 125.51}, "sites": [["Mg", "2a", 0, 0, 0], ["Mg", "4i", 0.3071, 0, 0.2994], ["Au", "4i", 0.1208, 0, 0.8343], ["Au", "4i", 0.3419, 0, 0.7404], ["In", "2c", 0, 0, 0.5], ["In", "4i", 0.1624, 0, 0.4306], ["In", "4i", 0.3211, 0, 0.9754], ["In", "4i", 0.4918, 0, 0.7026]]}}, "values": {"formation_energy_eV_per_atom": -0.241, "energy_above_hull_meV_per_atom": 127, "cohesive_energy_eV_per_atom": 2.78, "band_gap_eV": 0.0, "states_at_fermi_level_per_eV_per_atom": 0.34, "unenhanced_sommerfeld_coefficient_mJ_per_K2_per_mol_of_atoms": 0.79, "density_g_per_cm3": 8.88, "volume_Å3_per_atom": 22.23, "magnetic_order": "none", "formation_energy_with_spin_orbit_eV_per_atom": -0.248, "band_gap_with_spin_orbit_eV": 0.0, "states_at_fermi_level_with_spin_orbit_per_eV_per_atom": 0.33, "dimensions_of_bonding": 3, "is_polar": false, "nearest_neighbours_Å": {"Au–In": 2.75, "Mg–Au": 2.77, "In–In": 3.09}, "neighbours": {"Mg1": "4 Au at 2.84 Å, 2 Mg at 3.30 Å and 8 In (4 at 3.45 and 4 at 3.57 Å)", "Mg2": "4 Au (2 at 2.77 and 2 at 3.02 Å), 5 In (1 at 3.11, 2 at 3.16 and 2 at 3.24 Å) and 2 Mg at 3.30 Å", "Au1": "2 Mg at 2.77 Å, 6 In (5 at 2.79 to 2.88 and 1 at 3.48 Å) and 2 Au at 3.30 Å", "Au2": "4 In (2 at 2.75 and 2 at 2.97 Å), 4 Mg (2 at 2.84 and 2 at 3.02 Å) and 2 Au at 3.30 Å", "In1": "8 In (4 at 3.09, 2 at 3.27 and 2 at 3.30 Å) and 2 Au at 3.48 Å", "In2": "2 Au at 2.97 Å, 3 Mg (1 at 3.11 and 2 at 3.16 Å) and 7 In at 3.27 to 3.43 Å [distorted cuboctahedron]", "In3": "4 Au (1 at 2.75, 1 at 2.79 and 2 at 2.88 Å), 3 In (1 at 3.20 and 2 at 3.30 Å) and 4 Mg (2 at 3.24 and 2 at 3.45 Å)", "In4": "3 Au (1 at 2.75 and 2 at 2.86 Å), 7 In at 3.09 to 3.42 Å and 2 Mg at 3.57 Å [anticuboctahedron]"}, "lowest_mixture_of_other_formulas": [{"formula": "MgAuIn", "space_group": "F-43m", "share_of_atoms": 0.536, "formation_energy_eV_per_atom": -0.464, "structure_is_from": "Alexandria"}, {"formula": "MgAu3In5", "space_group": "C2/c", "share_of_atoms": 0.321, "formation_energy_eV_per_atom": -0.369, "structure_is_by_analogy": true}, {"formula": "In", "share_of_atoms": 0.143}], "energy_above_that_mixture_meV_per_atom": 127}, "notes_on_the_results": {"notes": ["DFT reaches this structure both by itself and after a learned potential has taken the relaxation's first steps. No distortion of lower symmetry was looked for, except any that an order of spins or orbitals brings, so the crystal may be unstable against one.", "The crystal's relaxation moved far from the starting structure.", "No moments survive from a start with parallel spins."]}, "run_times": {"relaxation_and_ground_state": ["The learned potential PET-MAD, first guess at the structure, which DFT may not use (14 atoms): 23 s on 4 vCPUs (Intel Xeon).", "r²SCAN single point, 2 runs (14 atoms, 40 k-points, spin-polarised): 35 to 39 s each on 4 vCPUs (Intel Xeon).", "r²SCAN single point, 3 runs (14 atoms): from 9 s (135 k-points, spin-polarised, light settings) to 20 s (300 k-points) on 16 vCPUs, summing to 39 s.", "r²SCAN relaxation, 6 runs (14 atoms): from 9 s (48 k-points, 9 steps) to 41 s (300 k-points, 7 steps) on 16 vCPUs, summing to 1.7 min.", "r²SCAN single point with band energies (14 atoms, 144 k-points, bands at 203 k-points): 15 s on 16 vCPUs (AMD EPYC).", "r²SCAN single point with density of states (14 atoms, 81 k-points, 648-point k-mesh for the density of states): 12 s on 16 vCPUs (AMD EPYC).", "r²SCAN+SOC single point with density of states (14 atoms, 81 k-points, 648-point k-mesh for the density of states): 68 s on 16 vCPUs (Intel Xeon).", "Together these used 70 vCPU-minutes."]}}